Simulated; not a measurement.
{"formula": "BaCu2GeSe4", "space_group": "P3_121", "property": "point defect", "of": {"defect": "N on Se's site", "site": ["Se", "6c", 0.1054, 0.7706, 0.4965]}, "method": {"name": "DD-RSH-CAM supercell at one k-point, with the atoms held where r²SCAN+rVV10 left them after a search in PBEsol, and corrected for its size", "program": "VASP 6.6.1, with our DFT code for the band gap and the permittivities, and pydefect 0.10.1 for the correction", "known_error": "Four deep acceptors' levels were 0.4 to 1.2 eV deeper than measured."}, "notes": ["Only the nearest neighbours are listed, so longer bonds may be left out.", "The remaining notes are on the crystal's structure and ground state.", "r²SCAN+rVV10 puts Cu's and Ag's filled d levels too high, so such a compound's gap is typically 0.6 to 1.1 eV too narrow, and can close."], "caution": "Some of these results are doubtful; see the notes after them.", "values": {"host_band_gap_eV": 2.14, "stable_charges": [0, -1], "transition_levels": [{"charges": "0/-1", "above_valence_band_eV": 0.89, "below_conduction_band_eV": 1.24}]}, "structure": {"cell": {"a": 6.493, "c": 16.159}, "sites": [["Ba", "3a", 0.4508, 0, "1/3"], ["Cu", "6c", 0.0752, 0.4289, 0.4217], ["Ge", "3b", 0.2866, 0, "5/6"], ["Se", "6c", 0.0372, 0.5317, 0.0517], ["Se", "6c", 0.1054, 0.7706, 0.4965]], "relaxed_in": "r²SCAN+rVV10", "starting_structure": "a calculated one from the Materials Project"}, "ground_state": {"method": "r²SCAN+rVV10", "program": "our DFT code", "energy_above_hull_meV_per_atom": 10, "magnetic_order": "none"}, "notes_on_the_results": {"notes": ["Charges from +1 to −1 were calculated, in a supercell of 72 atoms whose images lie 11.2 Å apart. There, at one mean-value k-point, away from Γ, VASP relaxed nine defect structures with PBEsol, and then, with r²SCAN+rVV10, the best at each charge that the defect held. A relaxation stops, often at its first step in the second functional, once it is predicted to gain under 4 meV more in the first or 8 meV in the second, and that gain is counted. One that runs out of steps may have up to 50 meV left. The size correction (after Kumagai and Oba) uses a static permittivity of 11.7 to 11.9 by axis. Of two sites it is on the one that is lowest at a charge of −1, by 0.12 eV in PBEsol. Its other charges were started only there, and on another site its levels may differ.", "VASP then ran DD-RSH-CAM on three of the defect's structures and on the perfect cell, with the atoms held. Those are the states that were stable in r²SCAN or might become so, and the hybrid hasn't tested any other charge. The valence-band top is the perfect cell's highest level, moved by r²SCAN's step from its k-point to the true top, and the gap of 2.1 eV is DD-RSH-CAM's by our DFT code. DD-RSH-CAM's share of exact exchange falls from 100% at short range to 12% at long range, which is the inverse of the crystal's electronic permittivity, and is half way between at 0.4 Å. In our tests DD-RSH-CAM gives Cu₂O its measured gap, but makes those of CuCl, CuBr and CuI 0.5 to 0.8 eV too wide.", "As the Fermi level rises through the gap, the defect's charge goes from 0 to −1. (0/−1) lies 0.89 eV above the valence-band top and 1.24 eV below the conduction-band bottom. No positive state was found to be stable in the gap.", "Counting from the valence-band top, the study from r²SCAN+rVV10's energies, in HSE06's gap of 1.7 eV, has (0/−1) at 0.52 eV. That puts (0/−1) 1.15 eV below HSE06's conduction-band bottom.", "At a charge of −1, it has 1 Ge at 1.82 Å, 2 Cu at 1.96 Å and 2 Ba at 3.05 to 3.11 Å, where Se had 1 Ge at 2.38 Å, 2 Cu at 2.44 Å and 2 Ba at 3.30 Å. At a charge of 0, with one unpaired electron and 81% of the atoms' spin on one Cu, it has 1 Ge at 1.86 Å, 2 Cu at 1.92 Å and 2 Ba at 3.16 to 3.32 Å, where Se had 1 Ge at 2.38 Å, 2 Cu at 2.44 Å and 2 Ba at 3.30 Å.", "At a charge of 0, DD-RSH-CAM leaves a force of 1.3 eV/Å, net of any in the perfect cell, on an atom, so that state might gain up to some tenths of an eV by relaxing."]}, "run_times": {"this_property": ["Our DFT code, r²SCAN DFPT permittivity and Born charges with their ground state (24 atoms, 50 k-points, 147-point k-mesh for the density and further k-points of its own for the field's response): 13 s on one H100 GPU.", "Our DFT code, RPA@r²SCAN dielectric matrix at one q-point with its ground state (24 atoms, 4 k-points, 2,461 empty bands, 100 eV screening cutoff): 2.3 min on 16 vCPUs (AMD EPYC).", "Our DFT code, DD-RSH-CAM single point (24 atoms, 36 k-points): 8.6 min on 16 vCPUs (AMD EPYC).", "Our DFT code, DD-RSH-CAM's screened stand-in single point with band energies (24 atoms, 36 k-points, bands at 3 k-points): 6.4 min on 32 vCPUs (AMD EPYC).", "Our DFT code, r²SCAN single point, 2 runs (24 atoms): 37 s (36 k-points) and 69 s (72 k-points) on 4 vCPUs (AMD EPYC).", "Our DFT code, r²SCAN single point with band energies, 2 runs (24 atoms, 50 k-points): 24 s (bands at 7 k-points) and 50 s (bands at 51 k-points) on 16 vCPUs (AMD EPYC).", "Our DFT code, r²SCAN single point with band energies (24 atoms, 50 k-points, bands at 3 k-points): 61 s on 4 vCPUs (AMD EPYC).", "Our DFT code, HSE06 single point with band energies (24 atoms, 36 k-points, bands at 3 k-points): 4.2 min on 32 vCPUs (AMD EPYC).", "Our DFT code, r²SCAN single point with band energies (24 atoms, 50 k-points, bands at 4 k-points): 36 s on 4 vCPUs (AMD EPYC).", "Our DFT code, r²SCAN DFPT Γ-point phonons, permittivity and Born charges with their ground state (24 atoms, 50 k-points, 147-point k-mesh for the density and further k-points of its own for the field's response): 8.6 min on 16 vCPUs (AMD EPYC).", "pydefect, finite-size charge corrections, 14 runs: 2 to 4 s each on 4 vCPUs, summing to 38 s.", "Its runs, timed or not, include those on the perfect crystal, and the semilocal search for the defect's structures."]}}